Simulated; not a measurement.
{"formula": "C", "crystal": "diamond", "space_group": "Fd-3m", "property": "how much a point defect lowers the lattice thermal conductivity", "of": {"defect": "K on C's site", "site": "8a (0.125, 0.125, 0.125)", "charge": 1, "unpaired_electrons": 2, "guest's_distance_from_that_site_in_r²SCAN_Å": 0.04, "masses_amu": {"K": 39.1, "C": 12.0}, "1e20_per_cm3_as_percent_of_the_atoms": 0.056}, "series": ["Defects on C's site in diamond, at a charge of +1, as scatterers of heat", "K on C's site in diamond, at each charge, as a scatterer of heat", "K on C's site in different crystals, at a charge of +1, as a scatterer of heat"], "method": {"programs": "VASP 6.6.1 for the forces, phono3py 4.13 for three-phonon scattering and the Boltzmann equation, FourPhonon 1.3 for four-phonon scattering, and our own scripts for the sum over the three lowest branches, isotope scattering (by Tamura's formula), relaxations, force constants and T-matrix", "steps": ["The defect's spin and starting structure were taken from a separate search of ours in VASP, among several structures.", "It was relaxed in r²SCAN in supercells of 64 and 216 sites, and from r²SCAN's structure in HSE06 and in PBEsol in 64, each at that method's own lattice constants, in a uniform background charge, with its spin held. Since one k-point can distort a defect in the small supercell, r²SCAN relaxed it there with 4 symmetric ones, and the force that one alone then leaves was taken out of the other two methods' first relaxations. Its distances and stretching constants are given for the large supercell in r²SCAN, and for the small one in the other two. ", "In each of those, force constants were calculated for the guest and its first neighbours, and for any far-moved or spin-bearing atoms and their neighbours, by moves of ±0.02 Å, with symmetry used for equivalent atoms. HSE06 and PBEsol take the change from the small supercell to the large one from r²SCAN. Further out, to about 7 Å, the change in the force constants comes from the defect's strain and the pure crystal's third-order constants.", "Each phonon's rate of scattering is the T-matrix's, which holds to all orders for one defect in an endless crystal (after Mingo and others, 2010). It's averaged over the defect's orientations, multiplied by the concentration, and added to the phonon's other rates. A rate that is given for a frequency is a weighted mean over the phonons within about 12% of it, each scaled to it as the fourth power (or within about 20% and as the square, for the pure crystal's). So near a sharp resonance it can be far from the rate at that very frequency. Mass and bonds interfere, so their separate parts don't add up to the whole. A resonance here is a frequency at which one scattering channel's phase shift rises through an odd multiple of π/2, where that channel scatters as strongly as it can. It may be sharp or very broad, and is counted only if the shift goes on by at least 0.1π before it falls back. The shifts are found with the crystal's spectrum smoothed over about 0.2% of its highest frequency, so a resonance that needs a sharper feature of that spectrum, such as a flat band's edge, isn't counted. In 200 tests on coarser grids of frequencies and wavevectors, 96% gave the same result within 3%. In the others the lowest resonance moved by up to 60%, or was found on only one grid.", "The pure crystal was relaxed in each method, at 0 K and with no thermal expansion. HSE06's was relaxed in r²SCAN with the hybrid's change in the forces and stress added, as found in a supercell of 64 atoms.", "Its harmonic force constants come from moving each atom by ±0.02 Å, in r²SCAN in a supercell of 216 atoms. HSE06's and PBEsol's are those, plus the method's own difference from r²SCAN in 64 atoms. Each supercell has one k-point, away from Γ, and a cutoff of 420 eV.", "Its third- and fourth-order constants were fitted to the forces in small, randomly shaken supercells, in r²SCAN and in PBEsol. HSE06 has no fit of its own. It takes r²SCAN's, with the third order multiplied by 1.06, the ratio of the two methods' cubic forces in one shaken supercell.", "The conductivity is the lattice's alone, with three-phonon, four-phonon and natural isotope scattering, and is a mean over directions unless one is named. Relaxation times were summed over a mesh of 29,791 wavevectors, except in the three lowest branches, which our own script summed over 6,000 distinct ones that crowd towards Γ. There the three- and four-phonon rates are interpolated, with the three-phonon ones near Γ calculated on meshes two and four times as fine. For longer waves than were calculated, both are taken to fall as the square of the frequency. What the full solution of the Boltzmann equation adds to the relaxation times' result was taken from a mesh of 9,261 wavevectors, and the tunnelling between branches was added."], "known_error": "This method missed our pass mark against measurements at 300 K. For 11 impurities that give few free carriers, r²SCAN's added thermal resistivity is typically off by a factor of 1.6, either way, where the mark was 1.5. The worst three are off by 2.5 to 3, and the conductivity itself typically by 22%. Of 21 pairs of their samples that differ clearly, 15 are in the right order. A twelfth impurity gave no result. It's much worse for dopants that give free carriers. For five in Si, 3C-SiC and GaN, the measured added resistivity is typically four times r²SCAN's, and can be far more, probably because the carriers' own scattering is left out. So these values aren't those of a crystal with that many free carriers. The change in the force constants is cut off beyond the nearest atoms, in every method alike. Against r²SCAN's own forces for a frozen sound wave, on ten dopants, that put the bonds' part of the scattering off by about 10% in the middle of the acoustic band, and by a typical factor of 1.5 (2.7 at worst) at the lowest frequencies tested, either way. Against published calculations of 12 defects, r²SCAN's added resistivity is within 40% for nine. For three shallow dopants it's about two to four times smaller than theirs, which we haven't explained."}, "results": {"r²SCAN": {"mean_conductivity_at_300_K_without_free_carriers_W_per_m_K": {"pure": 2250, "1e17 per cm³": 2230, "1e18 per cm³": 2080, "1e19 per cm³": 1420, "1e20 per cm³": 492, "1e21 per cm³": 138}, "defects_per_cm3_that_lower_it_by": {"a tenth": 1.4e+18, "half": 1.9e+19}, "with_1e20_defects_per_cm3": {"fall_at_300_K_percent": 78, "added_thermal_resistivity_at_300_K_m_K_per_kW": 1.6, "conductivity_at_300_K_with_part_of_the_scattering_W_per_m_K": {"the change of mass alone": 752, "the change of the bonds alone": 513}, "other_conductivities_W_per_m_K": {"at 200 K": {"pure": 4770, "with_defects": 748}, "at 400 K": {"pure": 1540, "with_defects": 435}, "at 600 K": {"pure": 964, "with_defects": 381}, "with boundaries that limit free paths to 20 nm, at 300 K": {"pure": 77.9, "with_defects": 60.6}, "with boundaries that limit free paths to 100 nm, at 300 K": {"pure": 314, "with_defects": 158}, "with boundaries that limit free paths to 1000 nm, at 300 K": {"pure": 1220, "with_defects": 294}}, "below_which_half_of_the_heat_is_carried_by_relaxation_times_at_300_K": {"frequency_THz": {"pure": 14}, "free_path_nm": {"pure": 500}}, "mean_scattering_rates_of_phonons_at_300_K_per_ns": {"4 THz": {"by_the_defects": 4.6, "by_their_mass_alone": 0.25, "by_their_bonds_alone": 2.0, "in_the_pure_crystal": 4.3}, "6 THz": {"by_the_defects": 830, "by_their_mass_alone": 1.6, "by_their_bonds_alone": 17, "in_the_pure_crystal": 8.7}, "8 THz": {"by_the_defects": 76, "by_their_mass_alone": 7.4, "by_their_bonds_alone": 200, "in_the_pure_crystal": 13}, "12 THz": {"by_the_defects": 64, "by_their_mass_alone": 140, "by_their_bonds_alone": 150, "in_the_pure_crystal": 19}, "16 THz": {"by_the_defects": 140, "by_their_mass_alone": 130, "by_their_bonds_alone": 140, "in_the_pure_crystal": 21}, "24 THz": {"by_the_defects": 140, "by_their_mass_alone": 70, "by_their_bonds_alone": 130, "in_the_pure_crystal": 40}}}, "lowest_resonance": {"frequency_THz": 6.1}, "the_guest's_neighbours": [{"to": "3 C", "distance_Å": 2.01, "stretching_constant_eV_per_Å2": 15.7}, {"to": "1 C", "distance_Å": 2.02, "stretching_constant_eV_per_Å2": 15.6}], "C's_neighbours_in_the_pure_crystal": [{"to": "4 C", "distance_Å": 1.54, "stretching_constant_eV_per_Å2": 13.8}], "principal_stiffnesses_against_moving_that_atom_alone_eV_per_Å2": {"K": [20.7, 20.7, 22.7], "C in the pure crystal": [46.2, 46.2, 46.2]}}, "HSE06": {"mean_conductivity_at_300_K_without_free_carriers_W_per_m_K": {"pure": 2510, "1e17 per cm³": 2490, "1e18 per cm³": 2320, "1e19 per cm³": 1570, "1e20 per cm³": 538, "1e21 per cm³": 147}, "defects_per_cm3_that_lower_it_by": {"a tenth": 1.4e+18, "half": 1.9e+19}, "with_1e20_defects_per_cm3": {"fall_at_300_K_percent": 79, "added_thermal_resistivity_at_300_K_m_K_per_kW": 1.5, "conductivity_at_300_K_with_part_of_the_scattering_W_per_m_K": {"the change of mass alone": 847, "the change of the bonds alone": 564}, "other_conductivities_W_per_m_K": {"at 200 K": {"pure": 5440, "with_defects": 809}, "at 400 K": {"pure": 1700, "with_defects": 476}, "at 600 K": {"pure": 1060, "with_defects": 419}, "with boundaries that limit free paths to 20 nm, at 300 K": {"pure": 79.3, "with_defects": 62.2}, "with boundaries that limit free paths to 100 nm, at 300 K": {"pure": 323, "with_defects": 165}, "with boundaries that limit free paths to 1000 nm, at 300 K": {"pure": 1300, "with_defects": 312}}, "below_which_half_of_the_heat_is_carried_by_relaxation_times_at_300_K": {"frequency_THz": {"pure": 14}, "free_path_nm": {"pure": 580}}, "mean_scattering_rates_of_phonons_at_300_K_per_ns": {"4 THz": {"by_the_defects": 4.9, "by_their_mass_alone": 0.23, "by_their_bonds_alone": 2.0, "in_the_pure_crystal": 3.3}, "6 THz": {"by_the_defects": 930, "by_their_mass_alone": 1.5, "by_their_bonds_alone": 18, "in_the_pure_crystal": 6.9}, "8 THz": {"by_the_defects": 65, "by_their_mass_alone": 6.8, "by_their_bonds_alone": 260, "in_the_pure_crystal": 11}, "12 THz": {"by_the_defects": 60, "by_their_mass_alone": 120, "by_their_bonds_alone": 130, "in_the_pure_crystal": 17}, "16 THz": {"by_the_defects": 130, "by_their_mass_alone": 140, "by_their_bonds_alone": 140, "in_the_pure_crystal": 19}, "24 THz": {"by_the_defects": 140, "by_their_mass_alone": 69, "by_their_bonds_alone": 130, "in_the_pure_crystal": 38}}}, "lowest_resonance": {"frequency_THz": 5.9}, "the_guest's_neighbours": [{"to": "1 C", "distance_Å": 1.98, "stretching_constant_eV_per_Å2": 16.3}, {"to": "2 C", "distance_Å": 2.0, "stretching_constant_eV_per_Å2": 15.9}, {"to": "1 C", "distance_Å": 2.0, "stretching_constant_eV_per_Å2": 17.1}], "C's_neighbours_in_the_pure_crystal": [{"to": "4 C", "distance_Å": 1.53, "stretching_constant_eV_per_Å2": 15.6}], "principal_stiffnesses_against_moving_that_atom_alone_eV_per_Å2": {"K": [20.6, 20.7, 23.0], "C in the pure crystal": [48.9, 48.9, 48.9]}}, "PBEsol": {"no_result": "By the symmetry of its structure in PBEsol, some of the guest's principal stiffnesses should be equal, but they came out 18% apart. So the force constants that PBEsol takes from r²SCAN don't fit that structure, and no values are given."}}, "agreement": "At 300 K, 1e20 of these defects per cm³ lower the mean conductivity by 78% in r²SCAN and 79% in HSE06. So the methods agree closely on the added resistivity, whose largest value is 1.09 times the smallest. Beside that of the C that it replaces, the guest's mean stiffness is 54% lower in r²SCAN and 56% lower in HSE06. In r²SCAN and HSE06 the change of the bonds alone scatters more than that of mass. The lowest resonance is at 6.1 THz in r²SCAN and 5.9 THz in HSE06.", "structure": {"host": {"cell_in_Å": {"r²SCAN": {"a": 3.561}, "HSE06": {"a": 3.543}, "PBEsol": {"a": 3.555}}, "sites_in_r²SCAN": [["C", "8a", 0.125, 0.125, 0.125]], "origin_choice": 2, "starting_structure": "a measured one from the Crystallography Open Database"}, "the_guest's_place_in_r²SCAN_as_fractions_of_the_cell": [0.132, 0.129, 0.118], "nearby_atoms_in_r²SCAN_in_Å_from_the_guest_with_x_along_a_and_y_in_the_plane_of_a_and_b": [["K", 0.0, 0.0, 0.0], ["C", 1.15, 1.17, -1.15], ["C", 1.13, -1.18, 1.19], ["C", -1.18, 1.14, 1.18], ["C", -1.19, -1.18, -1.13], ["C", 1.8, 0.01, -1.8], ["C", 1.8, 1.81, 0.0], ["C", 0.0, 1.81, -1.8], ["C", -0.04, -1.84, -1.8], ["C", 1.8, -1.84, 0.04], ["C", -0.04, 1.81, 1.84], ["C", -1.85, -0.03, -1.8], ["C", -1.84, 1.81, 0.04], ["C", 1.8, -0.03, 1.85], ["C", -1.85, -1.84, 0.01], ["C", -1.85, 0.0, 1.85], ["C", -0.01, -1.84, 1.85]]}, "notes": {"on all the methods": ["These values are for this defect alone, spread at random, with no clusters or precipitates. The higher concentrations may be far more than the crystal can dissolve.", "A charged defect comes with free carriers or with other defects that balance its charge, and their own scattering is left out, as is any heat that carriers conduct. For a shallow dopant, the free carriers can scatter more than the dopant does.", "Scattering by the defect's spin, or by its hopping between equivalent distortions, is left out.", "In r²SCAN the defect has less symmetry in the small supercell than in the large one. So where HSE06 and PBEsol split neighbours or stiffnesses that are alike in r²SCAN, that's probably their small supercell's doing.", "Spin–orbit coupling is left out.", "In r²SCAN, the added resistivity at 1e20 per cm³ changes by 1.1% without the finest mesh of wavevectors, by relaxation times.", "In the small supercell, one k-point leaves a force of up to 0.31 eV/Å in r²SCAN on the structure that was relaxed with several. So the defect feels its periodic images strongly there, and the other methods' differences from r²SCAN are less sure.", "The pure crystal's own force constants and scattering rates were calculated once beforehand, in 65 core-hours, which the runs below leave out.", "VASP prints its BRMIX warning once in a charged cell's first, rough run, since that starts from neutral atoms' density. That one is harmless."]}, "run_times": ["r²SCAN relaxation in VASP, 2 runs (64 to 216 atoms): 473 to 866 s each on 32 vCPUs (AMD EPYC).", "r²SCAN relaxation in VASP (64 atoms): 46 s on 16 vCPUs (AMD EPYC).", "r²SCAN force constants in VASP (64 atoms): 1,504 s on 16 vCPUs (AMD EPYC).", "the change in the force constants, and the supercell's stability, 10 runs: 1 to 2 s each on 4 vCPUs (AMD EPYC, Intel Xeon).", "r²SCAN force constants in VASP, 6 runs (216 atoms): 659 to 1,264 s each on 32 vCPUs (AMD EPYC, Intel Xeon).", "the change in the force constants, matched between the supercells, 3 runs: 2 s each on 4 vCPUs (AMD EPYC, Intel Xeon).", "the T-matrix, and the Boltzmann equation in phono3py, 3 runs: 319 to 382 s each on 16 vCPUs (AMD EPYC, Intel Xeon).", "the scattering's phase shifts, for any resonances, 3 runs: 71 to 76 s each on 16 vCPUs (AMD EPYC, Intel Xeon).", "HSE06 relaxation in VASP (64 atoms): 250 s on 16 vCPUs (AMD EPYC).", "HSE06 single point, with the orbitals' phases, in VASP (64 atoms): 209 s on 16 vCPUs (AMD EPYC).", "HSE06 force constants in VASP, 2 runs (64 atoms): 2,779 to 2,966 s each on 16 vCPUs (AMD EPYC).", "PBEsol relaxation in VASP, 3 runs (64 atoms): 38 to 366 s each on 16 vCPUs (AMD EPYC).", "PBEsol force constants in VASP, 2 runs (64 atoms): 1,201 to 1,327 s each on 16 vCPUs (AMD EPYC).", "PBEsol relaxation in VASP, 2 runs (64 atoms): 295 to 423 s each on 32 vCPUs (AMD EPYC)."]}